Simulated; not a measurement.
{"formula": "BaMg11Zn", "space_group": "C2/m", "property": "electric field gradients and quadrupole couplings", "method": {"name": "r²SCAN", "program": "dft", "known_error": "In our tests on 74 crystals, 83 quadrupole couplings of various elements lay typically 10% from the measured ones, and within 25% four times in five, though small ones can be far off."}, "notes": ["The gradients are for atoms at rest. Vzz is the tensor's principal value of largest size. A coupling is the size of eQVzz/h, for the isotope's tabulated quadrupole moment Q (Stone, IAEA, INDC(NDS)-0833, 2021). A site's number counts its element's sites in the structure's order."], "caution": "Some of these results are doubtful; see the notes after them.", "structure": {"cell": {"a": 5.786, "b": 14.805, "c": 7.874, "beta": 109.79}, "sites": [["Ba", "2a", 0, 0, 0], ["Mg", "2c", 0, 0, 0.5], ["Mg", "4e", 0.25, 0.25, 0], ["Mg", "8j", 0.1023, 0.3915, 0.2304], ["Mg", "8j", 0.1727, 0.1767, 0.3593], ["Zn", "2d", 0, 0.5, 0.5]], "relaxed_in": "r²SCAN", "starting_structure": "a calculated one from the Alexandria database"}, "values": {"sites": {"Ba": {"Vzz_1e21_V_per_m2": 3.12, "asymmetry": 0.46, "isotope": "137Ba", "quadrupole_coupling_size_MHz": 17.8, "highest_NQR_line_MHz": 9.2}, "Mg1": {"Vzz_1e21_V_per_m2": -0.34, "asymmetry": 0.67, "isotope": "25Mg", "quadrupole_coupling_size_MHz": 1.66, "highest_NQR_line_MHz": 0.464}, "Mg2": {"Vzz_1e21_V_per_m2": 0.37, "asymmetry": 0.4, "isotope": "25Mg", "quadrupole_coupling_size_MHz": 1.77, "highest_NQR_line_MHz": 0.515}, "Mg3": {"Vzz_1e21_V_per_m2": -0.62, "asymmetry": 0.64, "isotope": "25Mg", "quadrupole_coupling_size_MHz": 2.98, "highest_NQR_line_MHz": 0.836}, "Mg4": {"Vzz_1e21_V_per_m2": 0.33, "asymmetry": 0.72, "isotope": "25Mg", "quadrupole_coupling_size_MHz": 1.58, "highest_NQR_line_MHz": 0.438}, "Zn": {"Vzz_1e21_V_per_m2": 0.87, "asymmetry": 0.91, "Vzz_axis": "along b", "isotope": "67Zn", "quadrupole_coupling_size_MHz": 2.57, "highest_NQR_line_MHz": 0.689}}}, "ground_state": {"method": "r²SCAN", "program": "dft", "energy_above_hull_meV_per_atom": 19, "magnetic_order": "none"}, "notes_on_the_results": {"notes": ["At Zn, a coarser mesh of k-points changes the gradient by 6%.", "At Ba, Mg1, Mg2, Mg3 and Mg4, a coarser mesh of k-points may change the gradient by up to a quarter, or by 0.04 × 10²¹ V/m² where it is small.", "Where the asymmetry is near 1, Vzz's sign and axis say little."]}, "run_times": {"this_property": ["r²SCAN single point with electric field gradients, 2 runs (13 atoms): 17 s (324 k-points) and 25 s (648 k-points) on 16 vCPUs (AMD EPYC)."]}}